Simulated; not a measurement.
{"formula": "NiRh4ZnGa2", "space_group": "P4/mmm", "property": "magnetic moments under pressure", "method": {"name": "r²SCAN, from cells of slightly less and more volume with the shape and atoms relaxed, at 0 K", "program": "dft", "known_error": "In our tests of r²SCAN on three strongly magnetic metals, the net moment's fall with pressure was within 12% of the measured one in two of them, but three times too small in YFe₂, and in 29 crystals whose d ln m/d ln V was 1 or more, another meta-GGA found no magnetic order in half, and typically differed by a factor of two in the rest."}, "notes": ["The remaining notes are on the crystal's structure and ground state.", "r²SCAN can give a metal moments that are too large, or that the real one lacks, and can choose the wrong order."], "values": {"log_moment_slope_with_log_volume": 0.86, "hydrostatic_bulk_modulus_GPa": 214}, "structure": {"cell": {"a": 4.207, "c": 5.949}, "sites": [["Ni", "1a", 0, 0, 0], ["Rh", "4i", 0, 0.5, 0.2466], ["Zn", "1d", 0.5, 0.5, 0.5], ["Ga", "1b", 0, 0, 0.5], ["Ga", "1c", 0.5, 0.5, 0]], "relaxed_in": "r²SCAN", "starting_structure": "a calculated one from the Open Quantum Materials Database"}, "ground_state": {"method": "r²SCAN", "program": "dft", "energy_above_hull_meV_per_atom": 2, "magnetic_order": "ferromagnetic"}, "notes_on_the_results": {"notes": ["With 2% less and more volume (steps of 0.02 in ln V), and the shape and atoms relaxed, in the same magnetic order, the pressure changes by +4.50 and −4.07 GPa, which is a bulk modulus of 214 GPa. Each 1% of volume changes a by 0.33% and c by 0.34%.", "The integral of the spin density's size, which is 0.34 μB per atom, changes by −1.76% when squeezed and by +1.70% when stretched, so d ln m/d ln V is 0.86. The net moment changes by −0.031 and +0.029 μB per formula unit."]}, "run_times": {"this_property": ["r²SCAN relaxation in a fixed cell, 5 runs (8 atoms, 810 k-points, spin-polarised): from 10 s (1 step) to 33 s (3 steps) on 16 vCPUs (Intel Xeon), summing to 85 s."]}}